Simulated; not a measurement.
{"formula": "Co3Pt2Ga8", "space_group": "Cmmm", "property": "magnetic moments under pressure", "method": {"name": "r²SCAN, from cells of slightly less and more volume with the shape and atoms relaxed, at 0 K", "program": "dft", "known_error": "In our tests of r²SCAN on three strongly magnetic metals, the net moment's fall with pressure was within 12% of the measured one in two of them, but three times too small in YFe₂, and in 29 crystals whose d ln m/d ln V was 1 or more, another meta-GGA found no magnetic order in half, and typically differed by a factor of two in the rest."}, "notes": ["The values leave out spin–orbit coupling.", "The remaining notes are on the crystal's structure and ground state.", "r²SCAN puts the magnetic metals Cr, Fe and Co too low in energy beside many of their compounds, so one that has been made can seem unstable, most of all where that element is among its competing phases."], "caution": "The crystal's structure or ground state is in some doubt; see the notes after the results.", "values": {"log_moment_slope_with_log_volume": null, "hydrostatic_bulk_modulus_GPa": 141}, "structure": {"cell": {"a": 8.04, "b": 11.873, "c": 4.055}, "sites": [["Co", "2a", 0, 0, 0], ["Co", "4h", 0.2406, 0, 0.5], ["Pt", "4i", 0, 0.2462, 0], ["Ga", "4j", 0, 0.1212, 0.5], ["Ga", "4j", 0, 0.3889, 0.5], ["Ga", "8p", 0.238, 0.386, 0]], "relaxed_in": "r²SCAN", "starting_structure": "a calculated one from the Alexandria database"}, "ground_state": {"method": "r²SCAN", "program": "dft", "energy_above_hull_meV_per_atom": 44, "magnetic_order": "ferrimagnetic", "kind_of_order_is_decided_in_this_method": false}, "notes_on_the_results": {"notes": ["With 0.5% less and more volume (steps of 0.005 in ln V), and the shape and atoms relaxed, in the same magnetic order, the pressure changes by +0.713 and −0.695 GPa, which is a bulk modulus of 141 GPa. Each 1% of volume changes a by 0.34%, b by 0.36% and c by 0.30%.", "The usual steps of 2%, with a looser tolerance on the forces, were set aside, since a cell's spin density had fallen by over half, or doubled. That may be the crystal's own response, in which case these results hold only for small changes of volume, or it may be numerical, as where a run ends in a higher electronic state.", "The three cells that give the values were all relaxed in the DFT code. The run times, inputs and messages also cover those of the larger steps.", "The remaining notes are on the crystal's structure and ground state.", "DFT often gives a metal weak moments that the real one lacks, so this one's may not be real."]}, "run_times": {"this_property": ["r²SCAN relaxation in a fixed cell, 7 runs (13 atoms, 432 k-points, spin-polarised): from 53 s (3 steps) to 2.1 min (4 steps) on 16 vCPUs (Intel Xeon), summing to 8.9 min.", "r²SCAN relaxation in a fixed cell, 3 runs (13 atoms, 432 k-points, spin-polarised, 2 steps): 4.8 to 5.4 min each on 4 vCPUs (Intel Xeon), summing to 15 min.", "Together these used 3.4 vCPU-hours."]}}